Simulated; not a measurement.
{"formula": "Pu2O(PO4)2", "space_group": "C222_1", "property": "relaxed structure and formation energy", "method": {"name": "r²SCAN+U (U = 1 eV on Pu)", "program": "dft", "known_error": "On 18 oxides and halides of Np and Pu in our tests, each left out of the fit of its elements' energies, it missed measured formation enthalpies by 0.04 eV per atom on average, but, partly against estimated enthalpies, it put some halides 0.05 to 0.27 too low."}, "notes": ["A learned potential took the relaxation's first steps, and DFT finished it. No distortion of lower symmetry was looked for, except any that an order of spins or orbitals brings, so the crystal may be unstable against one.", "The values with spin–orbit coupling rest on a further run, with no atom moved and the spins started along c. All the others leave it out.", "The hull is built from a list of measured and predicted phases of these elements, in the same method. Most of those were relaxed by a learned potential and then loosely by DFT, which in a few left the potential's cell as it was.", "The energies of the metals with a U, and of O₂, F₂ and Cl₂, each have a shift that is fitted to measured formation enthalpies.", "The density takes Pu's mass number as 244.", "A label such as O1 counts that element's sites, in the structure's order.", "The formation energy is relative to Pu's fitted energy, black P (measured enthalpies usually start from red P or else from white P, which lies higher) and O₂'s fitted energy.", "The moments on plutonium are the spins alone, without the orbital moment, which opposes the spin and is usually as large or larger. The real moments on plutonium, and their order, may be quite different, or they may vanish.", "Plutonium has no stable isotope, so this crystal is radioactive.", "The formation energy isn't corrected for spin–orbit coupling.", "In our tests on NpO₂ and PuO₂, the gap in r²SCAN+U was 0.9 to 1.4 eV too narrow (against the measured gaps in McCleskey et al., J. Appl. Phys. 113, 013515, 2013).", "r²SCAN+U can choose the wrong magnetic order, or give one to a crystal that really has none."], "caution": "Some of these results are doubtful; see the notes after them.", "values": {"formation_energy_eV_per_atom": -3.033, "energy_above_hull_meV_per_atom": 0, "band_gap_eV": 1.64, "gap_is_direct": true, "least_direct_gap_eV": 1.64, "density_g_per_cm3": 5.79, "volume_Å3_per_atom": 15.32, "magnetic_order": "ferromagnetic", "kind_of_order_is_decided_in_this_method": false, "net_moment_μB_per_formula_unit": 8.0, "band_gap_with_spin_orbit_eV": 1.62, "dimensions_of_bonding": 3, "is_polar": false, "nearest_neighbours_Å": {"P–O": 1.51, "Pu–O": 2.07}, "neighbours": {"Pu": "7 O at 2.07 to 2.49 Å [distorted PuO₇ pentagonal bipyramid]", "P": "4 O (1 at 1.51, 1 at 1.52 and 2 at 1.56 Å)", "O1": "2 Pu at 2.07 Å (175° apart)", "O2 and O3": "1 P at 1.56 Å and 2 Pu at 2.34 to 2.49 Å", "O4 and O5": "1 P at 1.51 to 1.52 Å and 1 Pu at 2.23 to 2.24 Å"}, "shortest_distances_of_other_pairs_Å": {"Pu–Pu": 3.99}, "lowest_mixture_of_other_formulas": [{"formula": "PuO(PO4)", "space_group": "P-1", "share_of_atoms": 0.538, "formation_energy_eV_per_atom": -2.845, "structure_is_by_analogy": true}, {"formula": "PuPO4", "space_group": "P2_1/c", "share_of_atoms": 0.462, "formation_energy_eV_per_atom": -3.209, "structure_is_from": "the Materials Project"}], "energy_above_that_mixture_meV_per_atom": -20}, "structure": {"cell": {"a": 7.017, "b": 9.063, "c": 12.529}, "sites": [["Pu", "8c", 0.2414, 0.2069, 0.431], ["P", "8c", 0.2377, 0.3942, 0.6417], ["O", "4a", 0.745, 0, 0], ["O", "8c", 0.0735, 0.3091, 0.5846], ["O", "8c", 0.0874, 0.1684, 0.0804], ["O", "8c", 0.2168, 0.4404, 0.3743], ["O", "8c", 0.248, 0.3581, 0.7596]], "relaxed_in": "r²SCAN+U (U = 1 eV on Pu)", "before_relaxation": {"source": "a guess, made by putting other elements into another crystal's structure, and relaxing or resizing it with learned potentials", "space_group": "Cmce", "cell": {"a": 7.019, "b": 8.96, "c": 12.569}, "sites": [["Pu", "8f", 0, 0.2078, 0.0697], ["P", "8f", 0, 0.1093, 0.3576], ["O", "4a", 0, 0, 0], ["O", "8f", 0, 0.0576, 0.6221], ["O", "8f", 0, 0.1396, 0.2393], ["O", "16g", 0.1699, 0.1849, 0.4151]]}}, "notes_on_the_results": {"notes": ["Another state ties with parallel spins, which are shown by convention.", "The crystal's relaxation began in space group Cmce with 26 atoms in the primitive cell, and didn't keep that symmetry.", "Through its 7 O, Pu shares edges with 2 Pu and 1 P, and corners with 1 Pu and 4 P. Through its 4 O, P shares an edge with 1 Pu, and corners with 4 Pu.", "Another structure of this formula, one built by analogy with a form of U₂P₂O₉, in space group Cmce, is level with the crystal, and has nearly the same volume.", "The magnetic order is undecided, since the lowest states are too close to rank with confidence.", "The gap depends on the order: in r²SCAN+U and on the same k-points, another state, with opposed spins and no net moment, has a gap that is 0.11 eV wider.", "Occupations of the f shells' natural orbitals, out of 1 for each spin, with U = 1 eV on Pu: Pu, majority 0.99 × 2, 0.98 × 2, 0.18, 0.10 × 2 and minority 0.13, 0.08 × 2, 0.06, 0.03 × 2, 0.01. These 5f orbitals are found without spin–orbit coupling, which would mix them, so the real states are combinations of them.", "The electrons with a U may settle in several states, and this is the lowest that a search found in this cell. The orbitals with a U have less symmetry than the starting structure, and the atoms were free to follow. An order of f orbitals can distort a crystal far more here than it really does.", "The band gap is direct, at Γ. Both edges of the gap belong to the majority spin."]}, "run_times": {"relaxation_and_ground_state": ["The learned potential PET-OMat, first guess at the structure, which DFT may not use (26 atoms): 8 s on 4 vCPUs (Intel Xeon).", "r²SCAN+U single point, 14 runs (26 atoms, spin-polarised): from 58 s (16 k-points, light settings) to 17 min (32 k-points) on 4 vCPUs (Intel Xeon), summing to 51 min.", "r²SCAN+U single point, 10 runs (spin-polarised): from 30 s (26 atoms, 24 k-points, light settings) to 17 min (104 atoms, 16 k-points, light settings) on 16 vCPUs (Intel Xeon), summing to 33 min.", "r²SCAN+U search for the lowest filling of the orbitals, 3 runs (26 atoms, 8 k-points, spin-polarised, light settings): 59 s to 8.8 min each on 4 vCPUs (Intel Xeon), summing to 16 min.", "r²SCAN+U relaxation, 2 runs (26 atoms, spin-polarised): 2.1 min (24 k-points, 2 steps) and 14 min (32 k-points, 16 steps) on 16 vCPUs (Intel Xeon).", "r²SCAN+U single point with band energies, 3 runs (26 atoms, spin-polarised): from 73 s (18 k-points, bands at 13 k-points) to 4.8 min (96 k-points, bands at 55 k-points) on 16 vCPUs (Intel Xeon), summing to 9.3 min.", "r²SCAN+U+SOC single point with band energies (26 atoms, 18 k-points, bands at 13 k-points): 8.1 min on 16 vCPUs (Intel Xeon).", "Together these used 22 vCPU-hours."]}}